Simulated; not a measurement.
{"formula": "Rb2NaMn3F12", "space_group": "P-1", "property": "refractive index and optical absorption", "method": {"name": "r²SCAN+U by independent particles, moved to HSE06's gap, without excitons, local fields, phonons or spin–orbit coupling", "program": "dft", "known_error": "We have no test on magnets, and in our tests on 54 other crystals with direct gaps over 1.2 eV, it missed the refractive index measured below the gap by 3% on average."}, "notes": ["In a magnet one shift for all transitions is crude, and those within an ion's own shell, which colour many such crystals, are missing.", "The onsets share the error of HSE06's gap. In our tests on 44 magnetic insulators of 3d metals, HSE06 missed the measured gap, mostly an edge of absorption, by 0.7 eV on average, and was usually too wide.", "The remaining notes are on the crystal's structure and ground state.", "In our tests on five chlorides and bromides, the gap in r²SCAN with a U was up to 1.5 eV too narrow. We have tested no fluoride, whose gap may be several eV too narrow.", "r²SCAN+U can choose the wrong magnetic order, or give one to a crystal that really has none."], "caution": "The crystal's structure or ground state is in some doubt; see the notes after the results.", "values": {"refractive_index_at_long_wavelengths": 1.52, "electronic_permittivity": 2.3, "refractive_index_at_589_nm": 1.54, "refractive_index_at_589_nm_by_polarisation": {"at 42° from a": 1.53, "at 19° from b": 1.55, "at 42° from c": 1.56}, "birefringence_at_long_wavelengths": 0.036, "birefringence_at_589_nm": 0.028, "abbe_number": 25, "onset_of_direct_absorption_at_1_per_μm_eV": 3.65, "onset_above_band_gap_eV": 0.02, "onset_of_direct_absorption_at_10_per_μm_eV": 3.91, "direct_absorption_at_589_nm_per_μm": 0, "efficiency_of_an_ideal_solar_cell_0.5_μm_thick_by_direct_absorption_percent": 0.7}, "structure": {"cell": {"a": 7.113, "b": 7.503, "c": 10.136, "alpha": 90.03, "beta": 94.07, "gamma": 90.89}, "sites": [["Rb", "2i", 0.0155, 0.2529, 0.3931], ["Rb", "2i", 0.4721, 0.2699, 0.1389], ["Na", "2i", 0.2108, 0.7697, 0.2544], ["Mn", "1a", 0, 0, 0], ["Mn", "1c", 0, 0.5, 0], ["Mn", "1f", 0.5, 0, 0.5], ["Mn", "1h", 0.5, 0.5, 0.5], ["Mn", "2i", 0.3119, 0.2535, 0.7844], ["F", "2i", 0.0875, 0.7684, 0.0176], ["F", "2i", 0.0887, 0.2201, 0.6871], ["F", "2i", 0.1163, 0.4659, 0.1648], ["F", "2i", 0.1294, 0.0531, 0.1594], ["F", "2i", 0.2253, 0.4459, 0.9227], ["F", "2i", 0.2536, 0.0691, 0.902], ["F", "2i", 0.2494, 0.9504, 0.4608], ["F", "2i", 0.2713, 0.5723, 0.4274], ["F", "2i", 0.3663, 0.4491, 0.6758], ["F", "2i", 0.4554, 0.0595, 0.6748], ["F", "2i", 0.4434, 0.2675, 0.4338], ["F", "2i", 0.4569, 0.7134, 0.1282]], "relaxed_in": "r²SCAN+U (U = 1.7 eV on Mn)", "starting_structure": "a calculated one from the Materials Project"}, "ground_state": {"method": "r²SCAN+U", "program": "dft", "energy_above_hull_meV_per_atom": 0, "magnetic_order": "ferromagnetic", "kind_of_order_is_decided_in_this_method": false}, "notes_on_the_results": {"notes": ["Every transition is moved up by 1.70 eV, which makes the least direct gap 3.65 eV, as in HSE06. That is also its band gap, to within 0.02 eV.", "The transition across r²SCAN+U's least direct gap, at Γ, is forbidden or nearly so: its Kane energy 2|p|²/m is under 0.01 eV. No transition at that point up to 3.0 eV higher has a mean Kane energy of 1 eV.", "Some polarisation reaches 1 per μm at 3.65 eV, and at 4.34 eV all of them do, a spread of 0.70 eV. The first polarisation lies at 29° from c and the last at 34° from a, 89° apart.", "Up to 11 eV, the mean ε₂, smoothed by 0.1 eV, has peaks of 0.93 at 4.0 eV, 1.1 at 7.0 eV, 1.6 at 7.8 eV and 1.8 at 8.8 eV.", "The remaining notes are on the crystal's structure and ground state.", "The magnetic order is undecided, since the lowest states are too close to rank with confidence."]}, "run_times": {"this_property": ["HSE06 single point with band energies (36 atoms, 18 k-points, bands at 6 k-points, spin-polarised): 51 s on 32 vCPUs (AMD EPYC).", "r²SCAN+U single point with independent-particle optics (36 atoms, 72 k-points, 36-point k-mesh for the optics, 311 bands, k·p interpolation between the k-points, spin-polarised): 2.5 min on 16 vCPUs (AMD EPYC).", "r²SCAN+U single point with independent-particle optics (36 atoms, 72 k-points, 1 k-point for the optics, 82 empty bands, spin-polarised): 2.6 min on 16 vCPUs (AMD EPYC).", "Together these used 1.8 vCPU-hours."]}}